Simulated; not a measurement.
{"formula": "SrCaAg2As2", "space_group": "P-3m1", "property": "effective masses", "method": {"name": "r²SCAN without spin–orbit coupling or phonons, as the bare bands' conductivity masses, averaged over each edge's carriers at 300 K", "program": "The DFT code and BoltzTraP2 26.3.1", "known_error": "Our tests don't cover masses that fail their checks, or that are from a gap under 0.1 eV."}, "notes": ["Carrier masses, by BoltzTraP2 on the DFT code's bands in r²SCAN without spin–orbit coupling, whose gap is 0.10 eV. They are averaged over the carriers in all of a band edge's valleys at 300 K, with one relaxation time. The figures in these notes are only a guide, and aren't given as values."], "caution": "Some of these results are doubtful; see the notes after them.", "structure": {"cell": {"a": 4.499, "c": 8.063}, "sites": [["Sr", "1a", 0, 0, 0], ["Ca", "1b", 0, 0, 0.5], ["Ag", "2d", "1/3", "2/3", 0.2707], ["As", "2d", "1/3", "2/3", 0.7408]], "relaxed_in": "r²SCAN", "starting_structure": "a calculated one from the Open Quantum Materials Database"}, "values": {"electron_mass_mₑ": null, "hole_mass_mₑ": null}, "ground_state": {"method": "r²SCAN", "program": "dft", "energy_above_hull_meV_per_atom": 19, "magnetic_order": "none"}, "notes_on_the_results": {"notes": ["Electrons, whose edge lies at Γ: 0.020 mₑ in the ab plane and 0.28 along c, with a harmonic mean of 0.029. Their density-of-states mass, with all bands and valleys, is 0.040 mₑ. At the edge's own wavevector, the next band lies 0.58 eV higher. Among the states within 0.1 eV of the edge, that vertical distance falls to about 0.48 eV.", "Holes, whose edge lies at Γ: 0.12 mₑ in the ab plane and 0.76 along c, with a harmonic mean of 0.16. Their density-of-states mass, with all bands and valleys, is 0.32 mₑ. Two bands meet at the edge.", "With a gap under 0.1 eV the masses are unsure, since a slight error in the levels could close it, or change a light mass greatly.", "The remaining notes are on the crystal's structure and ground state.", "In r²SCAN, a gap as narrow as this crystal's is often half the real one, or less."]}, "run_times": {"this_property": ["r²SCAN single point with band energies, 4 runs (6 atoms, 375 k-points): from 13 s (bands at 50 k-points) to 20 s (bands at 121 k-points) on 4 vCPUs (AMD EPYC), summing to 71 s.", "r²SCAN single point with band energies, 2 runs (6 atoms, 375 k-points, bands at 320 k-points): 8 to 12 s each on 16 vCPUs (AMD EPYC).", "BoltzTraP2, band interpolation and Boltzmann transport (6 atoms, 3 bands, 379 irreducible k-points): 28 s on 4 vCPUs (AMD EPYC).", "Together these used 12 vCPU-minutes."]}}